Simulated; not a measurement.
{"formula": "Ba2Mn(OH)6", "space_group": "P2_1/c", "property": "magnetic ground state among collinear orders", "method": {"name": "r²SCAN+U (U = 1.7 eV on Mn)", "program": "dft", "known_error": "On oxides and halides with a U in our tests, it told rightly whether a magnet has a net moment or is an antiferromagnet in 158 of 184, missed measured ordered moments by 0.3 μB on average, and gave an order to 10 of 11 that really have none. Its competing phases and elements may have used one too. Put on one zero, their energies agreed within 0.13 meV per atom in nine of ten, but about one magnetic run in fifty ended in another state."}, "notes": ["The moments are spins alone, and a site's is that within a sphere whose radius is about 0.4 of its atom's shortest bond.", "In our tests on oxides of divalent Mn or Ni, the gap in r²SCAN with a U was mostly too narrow, by up to 1.8 eV."], "caution": "Some of these results are doubtful; see the notes after them.", "values": {"magnetic_order": "antiferromagnetic", "kind_of_order_is_decided_in_this_method": true, "net_moment_μB_per_formula_unit": 0.0, "site_moments_μB": {"Mn": [4.22, -4.22]}, "list_of_orders": [{"order": "the ground state's order (spins opposed in none of the Mn–Mn pairs at 6.03 Å, all at 6.11 Å and none at 6.40 Å)", "energy_meV_per_magnetic_atom": -1.5}, {"order": "spins opposed in all of the Mn–Mn pairs at 6.03 Å, half at 6.11 Å and all at 6.40 Å", "energy_meV_per_magnetic_atom": -1.2}, {"order": "spins opposed in all of the Mn–Mn pairs at 6.03 Å, all at 6.11 Å and none at 6.40 Å", "energy_meV_per_magnetic_atom": -1.1}, {"order": "spins opposed in none of the Mn–Mn pairs at 6.03 Å, half at 6.11 Å and all at 6.40 Å", "energy_meV_per_magnetic_atom": -1.0}, {"order": "parallel spins", "energy_meV_per_magnetic_atom": 0}]}, "structure": {"cell": {"a": 6.031, "b": 6.395, "c": 10.409, "beta": 124.83}, "sites": [["Ba", "4e", 0.27, 0.0619, 0.7467], ["Mn", "2a", 0, 0, 0], ["O", "4e", 0.1671, 0.0198, 0.2493], ["O", "4e", 0.2226, 0.7205, 0.0379], ["O", "4e", 0.3598, 0.2138, 0.0458], ["H", "4e", 0.3175, 0.5733, 0.8154], ["H", "4e", 0.3157, 0.7109, -0.0127], ["H", "4e", 0.284, 0.174, 0.4697]], "relaxed_in": "r²SCAN+U (U = 1.7 eV on Mn)", "starting_structure": "a measured one from the Crystallography Open Database"}, "ground_state": {"method": "r²SCAN+U", "program": "dft", "energy_above_hull_meV_per_atom": 0}, "notes_on_the_results": {"notes": ["By their coarse meshes of k-points, the list's energies can be several meV off.", "Spins are parallel out to 6.03 Å, and opposed in all of the Mn–Mn pairs at 6.11 Å and in all at 6.15 Å. The spins form alternating (001) layers, 4.3 Å apart. With its spins parallel, the net moment is 5.00 μB per formula unit, which counts the spin outside the spheres too.", "This is the lowest state found from eight collinear starts. The list's distances and energies, per Mn, are from rougher runs with fewer k-points, on the structure relaxed from parallel spins. With the full k-points, and relaxed only where that promised a gain, this state lies 1.5 meV per Mn below parallel spins. Relaxing this order promised next to no gain, so its structure is the one to which the parallel start relaxed. The list leaves out further states, from −1.0 up."]}}